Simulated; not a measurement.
{"formula": "MgWPt6", "space_group": "Fm-3m", "property": "plasma frequency and Fermi velocity", "method": {"name": "r²SCAN", "program": "The DFT code and BoltzTraP2 26.3.1", "known_error": "In our tests on 28 metals, its plasma frequencies missed the measured ones by 13% in the median and were mostly too high, most of all in the magnets Fe and FeSn, at 1.7 and 2.6 times the measured."}, "notes": ["BoltzTraP2 interpolated the bands from 969 irreducible k-points. The sums over the Fermi surface are at 300 K, without spin–orbit coupling. The plasma frequency is Drude's, unscreened. All electrons are taken to have one mean free path λ, which isn't calculated. Correlations that make electrons heavier are left out."], "values": {"plasma_frequency_eV": 3.94, "rms_fermi_velocity_1e5_m_per_s": 3.72, "resistivity_times_mean_free_path_1e-16_ohm_m2": 14.5}, "structure": {"cell": {"a": 7.855}, "sites": [["Mg", "4a", 0, 0, 0], ["W", "4b", 0.5, 0.5, 0.5], ["Pt", "24d", 0, 0.25, 0.25]], "relaxed_in": "r²SCAN", "starting_structure": "a calculated one, made by putting other elements into a structure from the Materials Project or the Crystallography Open Database and relaxing it with the learned potential PET-OMat"}, "ground_state": {"method": "r²SCAN", "program": "dft", "energy_above_hull_meV_per_atom": 12, "magnetic_order": "none"}, "notes_on_the_results": {"notes": ["On their own k-mesh, these sums have 0.65 states per eV and atom at the Fermi level.", "The remaining notes are on the crystal's structure and ground state.", "The crystal lies 12 meV per atom above another structure of this formula, one from OQMD in space group P4/mmm."]}, "run_times": {"this_property": ["r²SCAN single point with band energies, 3 runs (8 atoms, 7×7×7 k-mesh): from 8 s (bands at 35 k-points) to 17 s (bands at 165 k-points) on 4 vCPUs (AMD EPYC), summing to 34 s.", "r²SCAN single point with band energies, 6 runs (8 atoms, 7×7×7 k-mesh): from 8 s (bands at 413 k-points) to 15 s (bands at 969 k-points) on 16 vCPUs (AMD EPYC), summing to 68 s.", "BoltzTraP2, band interpolation and Boltzmann transport, 5 runs (8 atoms, 9 bands): from 8 s (35 irreducible k-points) to 23 s (969 irreducible k-points) on 4 vCPUs (AMD EPYC), summing to 60 s.", "Together these used 24 vCPU-minutes."]}}